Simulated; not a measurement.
{"formula": "KNa2YBr6", "space_group": "R3", "property": "electric field gradients and quadrupole couplings", "method": {"name": "r²SCAN+rVV10", "program": "dft", "known_error": "In our tests on 74 crystals, 83 quadrupole couplings of various elements lay typically 10% from the measured ones, and within 25% four times in five, though small ones can be far off."}, "notes": ["The gradients are for atoms at rest. Vzz is the tensor's principal value of largest size. A coupling is the size of eQVzz/h, for the isotope's tabulated quadrupole moment Q (Stone, IAEA, INDC(NDS)-0833, 2021). A site's number counts its element's sites in the structure's order.", "The remaining notes are on the crystal's structure and ground state.", "The gap of a halide in r²SCAN+rVV10 is typically 25 to 35% too narrow, by our tests."], "caution": "Some of these results are doubtful; see the notes after them.", "values": {"sites": {"K": {"Vzz_1e21_V_per_m2": 0.64, "asymmetry": 0.0, "isotope": "39K", "quadrupole_coupling_size_MHz": 0.926, "highest_NQR_line_MHz": 0.463}, "Na1": {"Vzz_1e21_V_per_m2": 0.125, "asymmetry": 0.0, "isotope": "23Na", "quadrupole_coupling_size_MHz": 0.315, "highest_NQR_line_MHz": 0.157}, "Na2": {"Vzz_1e21_V_per_m2": -0.013, "asymmetry": 0.0, "isotope": "23Na", "quadrupole_coupling_size_MHz": 0.033, "highest_NQR_line_MHz": 0.017}, "Y": {"Vzz_1e21_V_per_m2": -0.35, "asymmetry": 0.0}, "Br1": {"Vzz_1e21_V_per_m2": 9.15, "asymmetry": 0.67, "Vzz_axis": "towards a neighbouring Y", "isotope": "79Br", "quadrupole_coupling_size_MHz": 68.3, "highest_NQR_line_MHz": 36.6}, "Br2": {"Vzz_1e21_V_per_m2": 7.36, "asymmetry": 0.82, "Vzz_axis": "towards a neighbouring Y", "isotope": "79Br", "quadrupole_coupling_size_MHz": 54.9, "highest_NQR_line_MHz": 30.4}}}, "structure": {"cell": {"a": 7.418, "c": 20.238}, "sites": [["K", "3a", 0, 0, 0], ["Na", "3a", 0, 0, 0.1945], ["Na", "3a", 0, 0, 0.7082], ["Y", "3a", 0, 0, 0.5163], ["Br", "9b", 0.0179, 0.3403, 0.1101], ["Br", "9b", 0.0653, 0.7111, 0.2709]], "relaxed_in": "r²SCAN+rVV10", "starting_structure": "a calculated one from the Alexandria database"}, "ground_state": {"method": "r²SCAN+rVV10", "program": "dft", "energy_above_hull_meV_per_atom": 26, "magnetic_order": "none"}, "notes_on_the_results": {"notes": ["By Löwdin's projections, Br1's p orbital along the axis of Vzz holds 1.80 electrons, and the two across it 1.90 each on average; Br2's p orbital along the axis of Vzz holds 1.81 electrons, and the two across it 1.90 each on average. These counts move charge from anions to cations, so they compare only between sites with like neighbours, and to about 0.03 electron. In our tests an imbalance of under 0.2 electron followed the gradient poorly.", "Where the asymmetry is near 1, Vzz's sign and axis say little."]}, "run_times": {"this_property": ["r²SCAN+rVV10 single point with electric field gradients (10 atoms, 5×5×5 k-mesh): 49 s on 4 vCPUs (Intel Xeon).", "r²SCAN+rVV10 single point (10 atoms, 5×5×5 k-mesh): 42 s on 4 vCPUs (Intel Xeon).", "Together these used 6.1 vCPU-minutes."]}}